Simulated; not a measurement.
{"material": "amorphous Hf₅₂Ta₃₈Sr₁₀ oxide", "family": "amorphous high-κ oxides", "design": {"base": "Hf", "second": "Sr", "second_percent": 10, "third": "Ta", "third_percent": 38, "fourth": null, "fourth_percent": 0, "nitrogen": 0}, "nominal_atomic_percent": {"Hf": 16.83, "O": 67.64, "Sr": 3.24, "Ta": 12.3}, "method": "One cell of this glass, which learned potentials quenched from the melt and DFT then relaxed. One cell's values scatter about the glass's. Springs kept the hot anions from pairing. So fast a quench leaves more disorder than a real glass has, and the composition may really crystallise or unmix. VASP then calculated the cells in r²SCAN+rVV10 at one k-point, without spin. A cell counts as relaxed if no force is over 0.15 eV/Å. A learned potential proposes how the ions follow a strain or a field, and directions in which it slides are pinned. That can leave one cell's modulus a fifth too high. The moduli are Voigt's averages, an upper bound. Neighbours are counted within 1.32 times the cation's usual distance to its three nearest anions, and their means are over the cations. The mean bond length averages each kind of bond's median. The formation energy is from the elements' crystals and molecules, whose runs had their own cutoff and k-meshes, with no correction. The electrons' responses are plain r²SCAN's. The spectrum is of independent electrons on a finer mesh, with the empty bands raised by HSE06's shift. Tauc's line is fitted where α is 30,000 to 200,000 per cm, and no gap is given where it ends well below the cells' lowest transitions. The index is at 633 nm, from ε∞ in a finite field, with that spectrum's dispersion.", "check_against_measurements": {"summary": "Against measurements on dense films and bulk glasses of oxides and oxynitrides, this method's mean error, and its root-mean-square error in a change, were: density 1% low and 5% (45 cases); Young's modulus 18% low and 21% (29 cases); index 1% high and 3% (34 cases); dielectric constant κ 3% low and 37% (76 cases); Tauc gap 13% low and 23% (31 cases, and 1 with no value). Over amorphous materials of all sorts, they were 1% high and 2% for 50 bond lengths, and 1% high and 13% for 53 coordination numbers. No formation energy or thermal conductivity was compared.", "properties": {"density": {"bar": "met", "least_change_taken_as_resolved": "12%"}, "Young's modulus": {"bar": "missed, with an error in a change of 21% (23% among films), against a bar of 11% and 64% for predicting no change", "least_change_taken_as_resolved": "26%"}, "refractive index": {"bar": "missed, with an error in a change of 4.1% among films, against a bar of 3.5% and 19% for predicting no change", "least_change_taken_as_resolved": "7%"}, "dielectric constant κ": {"bar": "missed, with an error in a change of 37% (45% among films), against a bar of 15% and 90% for predicting no change", "least_change_taken_as_resolved": "57%"}, "Tauc gap": {"bar": "missed, with an error in a change of 23%, against a bar of 9% and 39% for predicting no change", "least_change_taken_as_resolved": "26%"}, "mean bond length": {"bar": "missed, with an error in a change of 2.7% among films, against a bar of 2% and 22% for predicting no change", "least_change_taken_as_resolved": "4%"}, "mean coordination number": {"bar": "missed, with an error in a change of 13% (15% among films), against a bar of 10% and 69% for predicting no change", "least_change_taken_as_resolved": "17%"}}}, "atoms_in_the_cell": {"Hf": 17, "O": 67, "Sr": 3, "Ta": 12}, "density_g_per_cm3": 8.2, "youngs_modulus_gpa": 110.65, "mean_coordination": 6.375, "mean_bond_length_angstrom": 2.131, "formation_energy_ev_per_atom": -3.436, "static_dielectric_constant": 16.193, "refractive_index": 2.045, "tauc_gap_ev": 4.927, "bulk_modulus_gpa": 94.058, "shear_modulus_gpa": 42.429, "electronic_dielectric_constant": 4.042, "hse06_gap_between_levels_at_gamma_ev": 4.452, "failures": [], "structure_from_the_learned_potential": {"cubic_cell_side_angstrom": 10.997, "positions_angstrom": {"Hf": [[8.599, 2.986, 1.377], [7.804, 6.186, 3.127], [6.92, 2.053, 9.342], [4.793, 4.728, 7.181], [2.267, 2.321, 9.448], [4.767, 10.83, 10.585], [10.016, 0.087, 9.731], [2.712, 2.023, 3.663], [1.109, 10.34, 7.359], [9.727, 4.973, 6.255], [4.041, 1.659, 6.788], [2.541, 5.552, 9.4], [4.283, 10.062, 4.538], [10.326, 2.123, 4.431], [1.62, 8.618, 10.087], [1.993, 4.772, 5.182], [1.64, 7.366, 6.879]], "O": [[2.78, 7.057, 10.657], [6.24, 10.562, 4.005], [8.323, 1.282, 4.872], [0.813, 10.582, 10.806], [0.417, 8.851, 6.096], [3.571, 3.226, 8.264], [8.898, 2.26, 8.696], [10.032, 2.553, 2.627], [1.017, 1.034, 4.349], [5.944, 6.685, 3.18], [5.328, 9.465, 9.285], [2.367, 8.967, 8.118], [9.552, 4.839, 8.305], [3.206, 0.057, 2.79], [1.67, 1.879, 1.796], [4.172, 5.19, 5.102], [9.017, 6.948, 7.011], [7.221, 6.468, 10.291], [6.848, 8.46, 7.639], [9.905, 4.074, 0.121], [7.856, 8.278, 4.592], [8.898, 1.253, 0.129], [2.579, 2.91, 5.662], [0.153, 7.953, 0.398], [0.04, 3.972, 4.854], [6.299, 1.086, 0.027], [1.068, 4.044, 8.993], [4.324, 2.918, 2.494], [7.276, 3.524, 10.805], [4.613, 5.657, 9.174], [2.3, 0.934, 7.89], [7.512, 1.407, 2.264], [3.481, 6.104, 2.458], [4.198, 1.174, 4.774], [3.185, 1.166, 10.82], [9.396, 2.877, 6.276], [0.482, 5.847, 6.304], [10.06, 10.657, 4.754], [8.901, 7.261, 1.842], [6.118, 9.841, 0.951], [10.848, 8.286, 3.5], [2.188, 4.064, 3.257], [9.125, 9.737, 0.205], [3.167, 9.648, 0.273], [10.93, 9.41, 8.864], [1.019, 6.879, 8.841], [2.891, 5.702, 7.305], [6.858, 1.439, 7.271], [2.333, 10.107, 5.379], [3.804, 8.583, 3.229], [5.088, 8.161, 5.393], [7.675, 4.327, 2.54], [7.923, 10.322, 6.389], [10.348, 0.439, 7.541], [5.113, 5.033, 0.792], [7.915, 10.93, 8.93], [0.258, 1.793, 9.681], [5.283, 3.075, 6.235], [8.644, 9.995, 2.584], [5.134, 0.939, 8.81], [2.39, 6.954, 4.997], [6.344, 5.876, 6.682], [2.678, 4.079, 10.969], [4.911, 10.624, 6.583], [0.612, 10.199, 2.311], [8.361, 5.648, 4.934], [6.232, 3.829, 8.61]], "Sr": [[9.409, 7.258, 9.416], [4.732, 7.72, 0.984], [6.236, 2.575, 4.048]], "Ta": [[8.659, 1.182, 6.892], [6.157, 5.024, 10.207], [3.462, 4.39, 1.71], [7.656, 10.957, 1.064], [2.023, 0.173, 1.25], [0.676, 9.867, 4.295], [4.246, 6.946, 4.197], [7.384, 7.335, 6.272], [6.283, 10.299, 7.873], [10.104, 8.687, 1.745], [10.265, 3.519, 9.423], [7.987, 10.223, 4.434]]}}, "structure_relaxed_by_dft": {"cubic_cell_side_angstrom": 10.982, "positions_angstrom": {"Hf": [[8.607, 2.983, 1.381], [7.796, 6.195, 3.115], [6.904, 2.056, 9.33], [4.786, 4.725, 7.17], [2.262, 2.331, 9.435], [4.756, 10.808, 10.575], [10.01, 0.093, 9.718], [2.714, 2.023, 3.671], [1.115, 10.343, 7.348], [9.704, 4.962, 6.243], [4.047, 1.655, 6.785], [2.539, 5.547, 9.376], [4.291, 10.045, 4.533], [10.298, 2.08, 4.445], [1.617, 8.606, 10.075], [1.971, 4.762, 5.184], [1.631, 7.36, 6.867]], "O": [[2.783, 7.048, 10.643], [6.232, 10.539, 3.972], [8.299, 1.271, 4.852], [0.813, 10.569, 10.782], [0.417, 8.861, 6.091], [3.571, 3.242, 8.257], [8.884, 2.253, 8.687], [10.033, 2.517, 2.64], [1.033, 1.018, 4.359], [5.931, 6.67, 3.164], [5.303, 9.436, 9.281], [2.358, 8.971, 8.116], [9.529, 4.834, 8.29], [3.189, 0.052, 2.799], [1.696, 1.908, 1.78], [4.167, 5.17, 5.096], [9.02, 6.945, 6.995], [7.22, 6.461, 10.311], [6.861, 8.446, 7.643], [9.9, 4.081, 0.134], [7.859, 8.266, 4.573], [8.89, 1.261, 0.119], [2.588, 2.903, 5.659], [0.153, 7.933, 0.387], [0.043, 3.928, 4.88], [6.296, 1.073, 0.018], [1.063, 4.047, 8.97], [4.313, 2.91, 2.494], [7.262, 3.505, 10.804], [4.608, 5.656, 9.163], [2.307, 0.948, 7.875], [7.504, 1.416, 2.256], [3.465, 6.09, 2.454], [4.209, 1.169, 4.769], [3.177, 1.161, 10.795], [9.33, 2.888, 6.262], [0.476, 5.839, 6.298], [10.043, 10.65, 4.738], [8.898, 7.266, 1.843], [6.102, 9.822, 0.957], [10.869, 8.275, 3.49], [2.171, 4.056, 3.262], [9.116, 9.73, 0.195], [3.153, 9.637, 0.283], [10.908, 9.401, 8.848], [1.015, 6.881, 8.827], [2.89, 5.712, 7.293], [6.833, 1.43, 7.27], [2.354, 10.078, 5.384], [3.777, 8.568, 3.236], [5.106, 8.132, 5.383], [7.687, 4.331, 2.533], [7.903, 10.306, 6.376], [10.334, 0.451, 7.531], [5.092, 5.004, 0.8], [7.9, 10.92, 8.922], [0.259, 1.8, 9.674], [5.289, 3.068, 6.233], [8.643, 9.987, 2.571], [5.115, 0.937, 8.802], [2.376, 6.927, 4.986], [6.356, 5.853, 6.681], [2.667, 4.063, 10.936], [4.908, 10.6, 6.57], [0.588, 10.214, 2.295], [8.342, 5.65, 4.923], [6.223, 3.83, 8.604]], "Sr": [[9.387, 7.269, 9.4], [4.73, 7.703, 0.982], [6.229, 2.604, 4.042]], "Ta": [[8.635, 1.174, 6.89], [6.148, 5.016, 10.204], [3.431, 4.369, 1.706], [7.645, 10.946, 1.05], [2.02, 0.18, 1.247], [0.693, 9.854, 4.287], [4.233, 6.924, 4.186], [7.379, 7.323, 6.254], [6.271, 10.273, 7.872], [10.103, 8.693, 1.734], [10.248, 3.519, 9.416], [7.985, 10.214, 4.415]]}}, "run_times": ["melt and quench on the learned potential PET-MAD-S 1.6 (with VASP's single points, to correct its pressure), 6 runs (96 to 99 atoms): 6,117 to 9,545 s each on 4 vCPUs (AMD EPYC).", "r²SCAN+rVV10 relaxation in VASP, 6 runs (96 to 99 atoms): 491 to 3,082 s each on 16 vCPUs (AMD EPYC, Intel Xeon).", "r²SCAN response to a field in VASP, 4 runs (96 to 99 atoms): 938 to 2,669 s each on 16 vCPUs (AMD EPYC, Intel Xeon).", "r²SCAN+rVV10 force constants in VASP, 4 runs (96 to 99 atoms): 592 to 1,212 s each on 16 vCPUs (AMD EPYC, Intel Xeon).", "r²SCAN+rVV10 elastic constants in VASP, 5 runs (96 to 99 atoms): 1,039 to 1,866 s each on 16 vCPUs (AMD EPYC).", "HSE06 levels in VASP, 4 runs (96 to 99 atoms): 264 to 389 s each on 16 vCPUs (AMD EPYC).", "r²SCAN optical spectrum in VASP, 4 runs (96 to 99 atoms): 668 to 1,551 s each on 16 vCPUs (AMD EPYC, Intel Xeon).", "r²SCAN response to a field in VASP (again, by damped steps, as the Born charges had missed their sum rule) (99 atoms): 2,229 s on 16 vCPUs (Intel Xeon).", "r²SCAN+rVV10 elastic constants in VASP, with no result: 2,157 s on 16 vCPUs (AMD EPYC)."]}